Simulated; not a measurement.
{"formula": "Ba(O2)3", "space_group": "C2/c", "property": "dielectric response", "method": {"name": "r²SCAN finite displacements for the vibrations and the Born charges, by forces and Berry phases, and HSE06 perturbation theory for the electronic permittivity, at 0 K, in its magnetic order", "program": "dft", "known_error": "In our tests of this method on magnetic insulators in which HSE06 gave a value, most of them with a U, the electronic permittivity was typically 5% from the measured one (12 crystals, whose mean errors reached 10%), and the static one typically 7% (15, many measured at room temperature, whose mean errors reached 21%)."}, "notes": ["Perturbation theory here doesn't take r²SCAN with spin, so the electronic permittivity is HSE06's, on the same structure.", "The indices and the reflectance, at normal incidence, hold well below the gap and above the vibrations, and the polarisability is by Clausius and Mossotti's relation. A single permittivity is a mean over directions, and the single index and the reflectance follow from the mean electronic permittivity. The principal indices are listed lowest first, and the birefringence is their spread.", "Tensors have x along a and y in the plane of a and b, and a Born tensor is that of the atom at its site's listed position, with a row for each direction of the field. An element's sites are numbered in the structure's order.", "The listed frequencies are harmonic, at Γ and transverse, with each degenerate set given once. Stability away from Γ wasn't calculated.", "The remaining notes are on the crystal's structure and ground state.", "Where the moments lie on non-metals, the gap in r²SCAN can be far narrower than a hybrid functional's.", "r²SCAN can choose the wrong magnetic order, or give one to a crystal that really has none."], "caution": "Some of these results are doubtful; see the notes after them.", "values": {"static_permittivity": 9.17, "electronic_permittivity": 3.57, "ionic_permittivity": 5.6, "refractive_index": 1.89, "principal_refractive_indices": [1.649, 1.964, 2.029], "birefringence": 0.38, "reflectance_below_the_gap": 0.095, "electronic_polarisability_Å3_per_formula_unit": 12.5, "static_permittivity_tensor": [[10.1, 0, -1.52], [0, 9.73, 0], [-1.52, 0, 7.65]], "electronic_permittivity_tensor": [[3.21, 0, -0.67], [0, 3.86, 0], [-0.67, 0, 3.63]], "born_charges_e": [{"site": "Ba", "mean": 2.95, "tensor": [[2.76, 0, 0.14], [0, 2.92, 0], [0.04, 0, 3.18]]}, {"site": "O1", "mean": -0.75, "tensor": [[-0.52, 0.05, 0.08], [-0.01, -0.88, 0.5], [0, 0.32, -0.84]]}, {"site": "O2", "mean": -0.46, "tensor": [[-1.2, -0.81, -1.49], [-1.09, -1.29, -1.7], [0.63, 0.7, 1.1]]}, {"site": "O3", "mean": -0.27, "tensor": [[0.34, 0.62, 1.34], [0.67, 0.71, 1.84], [-0.65, -0.59, -1.85]]}], "infrared_active_frequencies_cm-1": [45, 51, 97, 102, 108, 116, 121, 136, 159, 162, 191, 192, 207, 213, 259, 294, 1179, 1199], "permittivity_that_each_adds": [0.59, 0.71, 0.42, 0.89, 0.15, 0.77, 0.91, 0.2, 0.01, 0.0, 0.02, 0.0, 0.03, 0.1, 0.27, 0.25, 0.15, 0.12], "other_optical_frequencies_cm-1": [50, 69, 71, 96, 104, 105, 133, 145, 147, 173, 174, 194, 201, 279, 281, 332, 338, 1181, 1182, 1360, 1388], "highest_polar_longitudinal_frequency_cm-1": 1254}, "structure": {"cell": {"a": 9.587, "b": 5.94, "c": 8.001, "beta": 91.49}, "sites": [["Ba", "4e", 0, 0.2202, 0.25], ["O", "8f", 0.0429, 0.4344, 0.9582], ["O", "8f", 0.1601, 0.0601, 0.533], ["O", "8f", 0.2083, 0.1531, 0.6643]], "relaxed_in": "r²SCAN", "starting_structure": "a calculated one from the Materials Project"}, "ground_state": {"method": "r²SCAN", "program": "dft", "energy_above_hull_meV_per_atom": 76, "magnetic_order": "ferromagnetic"}, "notes_on_the_results": {"notes": ["Of the 5.60 that the ions add to the mean permittivity, 0.91 comes from the vibration at 121 cm⁻¹ (kinetic energy 76% O and 24% Ba), 0.89 from that at 102 cm⁻¹ (84% O and 16% Ba) and 0.77 from that at 116 cm⁻¹ (79% O and 21% Ba). The lowest vibration that adds 0.1 or more is at 45 cm⁻¹ (93% O), and adds 0.59. The polar vibrations' mean frequency, weighted by what each adds and taken over inverse squares, is 81 cm⁻¹.", "The lowest optical vibration's kinetic energy is 93% O, and the highest one's 100% O.", "Where the gap without exact exchange is narrow or closed, as it is here, HSE06's electronic permittivity can be far off.", "The structure's symmetry forbids piezoelectricity.", "A comparison in PBEsol, on the crystal relaxed again, gave no result. In PBEsol the gap is only 0.05 eV, which is too small for the response to a field to be converged. That relaxation, and any run in PBEsol with phonons or Berry phases, count in this record's times, but not in its values.", "The remaining notes are on the crystal's structure and ground state.", "Another structure of this formula, one from the Materials Project in space group Pbca, lies 5 meV per atom below the crystal."]}, "run_times": {"this_property": ["r²SCAN finite-difference Γ-point phonons with their ground state, 2 runs (14 atoms, spin-polarised): 10 min (180 k-points) and 33 min (726 k-points) on 16 vCPUs (AMD EPYC).", "r²SCAN single point with Berry-phase polarisation, 23 runs (14 atoms, 245 k-points, spin-polarised): 40 s to 1.7 min each on 16 vCPUs (AMD EPYC), summing to 33 min.", "HSE06 single point (14 atoms, 48 k-points, spin-polarised): 2.8 min on 16 vCPUs (Intel Xeon).", "HSE06 DFPT permittivity and Born charges with their ground state (14 atoms, 48 k-points, 4×4×4 k-mesh for the field's response in a reduced basis, 18-point k-mesh for the exact exchange in that response, spin-polarised): 34 min on 32 vCPUs (AMD EPYC).", "PBEsol single point (14 atoms, 48 k-points, spin-polarised): 8 s on 4 vCPUs (AMD EPYC).", "PBEsol single point, 2 runs (14 atoms, spin-polarised): 11 s (405 k-points) and 13 s (180 k-points) on 16 vCPUs.", "PBEsol relaxation (14 atoms, 75 k-points, spin-polarised, 9 steps): 54 s on 16 vCPUs (Intel Xeon).", "PBEsol single point with band energies, 2 runs (14 atoms, 405 k-points, spin-polarised): 12 s (bands at 21 k-points) and 19 s (bands at 299 k-points) on 16 vCPUs (AMD EPYC).", "Together these used 40 vCPU-hours."]}}